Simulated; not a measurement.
{"formula": "ScCoIn2", "space_group": "Cmcm", "property": "Bader charges", "method": {"name": "r²SCAN, with Bader's analysis of the density", "program": "our DFT code", "known_error": "In our tests on over 100 crystals, our DFT code's and VASP's mean charges of an element differed by 0.01 e in the median, and by about 0.3 e at most, in perchlorates, where our DFT code's match a calculation with all the electrons."}, "notes": ["A Bader charge is not an oxidation state: in a salt it's usually smaller, and in an alloy it also counts how the atoms share the space.", "Our own script averages the atoms' charges, and gives any maximum of the density on a bond between two like atoms of a non-metal or metalloid to those atoms.", "Electrons between the atoms, as in an electride, count as an atom's unless the density has a maximum there.", "The remaining notes are on the crystal's structure and ground state.", "r²SCAN puts the magnetic metals Cr, Fe and Co too low in energy beside many of their compounds, so one that has been made can seem unstable, most of all where that element is among its competing phases.", "A non-collinear magnetic order, of which none was calculated, may be lower.", "r²SCAN can give a metal moments that are too large, or that the real one lacks, and can choose the wrong order."], "caution": "The crystal's structure or ground state is in some doubt; see the notes after the results.", "values": {"mean_charges_e": {"Sc": 1.47, "Co": -0.84, "In": -0.31}, "mean_basin_volumes_Å3": {"Sc": 12.4, "Co": 17.6, "In": 23.2}}, "structure": {"cell": {"a": 3.431, "b": 10.595, "c": 8.398}, "sites": [["Sc", "4c", 0, 0.0641, 0.25], ["Co", "4c", 0, 0.7601, 0.25], ["In", "8f", 0, 0.3619, 0.044]], "relaxed_in": "r²SCAN", "starting_structure": "a guess, made by putting other elements into a known structure and scaling its cell"}, "ground_state": {"method": "r²SCAN", "program": "our DFT code", "energy_above_hull_meV_per_atom": 87, "magnetic_order": "antiferromagnetic"}, "notes_on_the_results": {"notes": ["The remaining notes are on the crystal's structure and ground state.", "The crystal's relaxation moved far from the starting structure."]}, "run_times": {"this_property": ["Our DFT code, r²SCAN single point with Bader charges (8 atoms, 576 k-points, spin-polarised): 48 s on 16 vCPUs (AMD EPYC)."]}}